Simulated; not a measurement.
{"formula": "C18H24CuN12O10V2", "space_group": "P-1", "property": "magnetic ordering temperature, exchange couplings and magnons", "method": {"name": "r²SCAN+rVV10 fit to collinear orders' energies, with a classical Monte Carlo", "program": "The DFT code and UppASD 6.0.2", "known_error": "Our tests had too few crystals with such spins to give its error."}, "notes": ["These values belong to the calculated collinear order, which may well not be the real one, and another order would have others.", "The couplings are from the energies of collinear orders, with the relaxed crystal held. 12 runs were made, in cells of up to 134 atoms. The k-meshes have 8 to 12 points.", "The remaining notes are on the crystal's structure and ground state.", "Without a U, the gap in r²SCAN+rVV10 of a compound with moments on an open d shell can be several times too narrow.", "r²SCAN+rVV10 can choose the wrong magnetic order, or give one to a crystal that really has none."], "caution": "Some of these results are doubtful; see the notes after them.", "structure": {"cell": {"a": 8.289, "b": 8.825, "c": 9.871, "alpha": 86.71, "beta": 66.51, "gamma": 88.26}, "sites": [["Cu", "1a", 0, 0, 0], ["V", "2i", 0.1773, 0.2169, 0.6071], ["C", "2i", 0.0305, 0.1728, 0.2396], ["C", "2i", 0.0885, 0.3172, 0.0411], ["C", "2i", 0.0977, 0.4064, 0.1467], ["C", "2i", 0.316, 0.8497, 0.042], ["C", "2i", 0.374, 0.4621, 0.6953], ["C", "2i", 0.3739, 0.9296, 0.8158], ["C", "2i", 0.4568, 0.732, 0.3952], ["C", "2i", 0.4685, 0.5123, 0.2971], ["C", "2i", 0.4903, 0.8197, 0.9623], ["O", "2i", 0.0094, 0.6891, 0.4341], ["O", "2i", 0.0819, 0.1485, 0.7746], ["O", "2i", 0.1116, 0.4148, 0.5829], ["O", "2i", 0.1944, 0.0703, 0.4728], ["O", "2i", 0.353, 0.0846, 0.4989], ["N", "2i", 0.0467, 0.1719, 0.1007], ["N", "2i", 0.0614, 0.3127, 0.2707], ["N", "2i", 0.2456, 0.9188, 0.9492], ["N", "2i", 0.3644, 0.6358, 0.3542], ["N", "2i", 0.3827, 0.324, 0.6342], ["N", "2i", 0.476, 0.1292, 0.1803], ["H", "2i", 0.0056, 0.9218, 0.6802], ["H", "2i", 0.0415, 0.3398, 0.3766], ["H", "2i", 0.1089, 0.3455, 0.9281], ["H", "2i", 0.1247, 0.5253, 0.1448], ["H", "2i", 0.2367, 0.828, 0.158], ["H", "2i", 0.2332, 0.6484, 0.3731], ["H", "2i", 0.2569, 0.5318, 0.7284], ["H", "2i", 0.3629, 0.9754, 0.7161], ["H", "2i", 0.3578, 0.1252, 0.2688], ["H", "2i", 0.4061, 0.8383, 0.4457], ["H", "2i", 0.4091, 0.2305, 0.0057], ["H", "2i", 0.4229, 0.4185, 0.2572]], "relaxed_in": "r²SCAN+rVV10", "starting_structure": "a measured one from the Crystallography Open Database"}, "values": {"curie_temperature_K": null}, "ground_state": {"method": "r²SCAN+rVV10", "program": "dft", "energy_above_hull_meV_per_atom": 336, "magnetic_order": "ferromagnetic", "kind_of_order_is_decided_in_this_method": false}, "notes_on_the_results": {"notes": ["The fit is too poor for any of the figures below to be given as a value. Such a misfit comes from couplings of more than two spins, from orbitals that are filled differently in different orders, or from longer couplings than could be fitted.", "They are fitted to E = −Σ J e·e over pairs of unit vectors, so a positive J favours parallel spins. There are 3 couplings, out to 9.9 Å, which take in those of longer bonds. Of the couplings, 2 are too small to tell from none, and taken as none. The fit misses the energies by 0.00 meV per spin, where those energies span 0.01 meV per spin. The spins are Cu 1.0 μB, by the orders' net moments.", "No coupling reaches 0.01 meV, so its spins are as good as free, and there are no values.", "The remaining notes are on the crystal's structure and ground state.", "The magnetic order is undecided, since the lowest states are too close to rank with confidence. The spins lie 8.3 Å or more apart and hardly couple, so they would be paramagnetic at all but the lowest temperatures."]}, "run_times": {"this_property": ["r²SCAN+rVV10 single point, 12 runs (134 atoms, spin-polarised): from 28 s to 81 s (both of those: 12 k-points) on 16 vCPUs, summing to 9.8 min."]}}